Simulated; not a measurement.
{"formula": "La3Ni4Ge4", "space_group": "Immm", "property": "surface energy and work function", "of": {"face": "(1 0 0)", "termination": "La3Ni4Ge4, with La3Ni4Ge4 at 2.12 Å beneath it as cut"}, "method": {"name": "r²SCAN on a slab", "program": "dft", "known_error": "In our r²SCAN tests, work functions were 0.2 eV too low on average and up to 0.7 (37 faces of 16 crystals), and five elements' mean surface energies within 21% of measurement; compounds' are untested."}, "notes": ["The slab has no spin, so any moment that Ni would take up at the face is left out.", "The surface stress is rough: in our test on one face of a metal, it went from 0.8 to 1.9 N/m with the mesh and the thickness.", "The cut breaks 19.9 La–Ge (3.15 to 3.25 Å), 15.9 La–Ni (3.19 to 3.22 Å), 4.0 Ni–Ge (2.41 Å) and 4.0 Ni–Ni (2.98 Å) bonds per nm², for the two new faces together.", "The slab is bare and stoichiometric. A learned potential (PET-OMat) chose its cut and starting positions, from which r²SCAN relaxed it. A reconstruction may have been missed, and no other thickness was tried."], "values": {"surface_energy_J_per_m2": 1.35, "work_function_eV": 3.66, "tensile_surface_stress_averaged_over_directions_N_per_m": 1.1, "outer_atoms_move_out_from_slab_middle_A": {"La": -0.13, "Ni": {"least": -0.42, "greatest": -0.06}, "Ge": {"least": -0.04, "greatest": 0.07}}}, "structure": {"cell": {"a": 4.232, "b": 4.197, "c": 23.947}, "sites": [["La", "2a", 0, 0, 0], ["La", "4j", 0.5, 0, 0.3489], ["Ni", "4i", 0, 0, 0.2483], ["Ni", "4j", 0.5, 0, 0.0998], ["Ge", "4i", 0, 0, 0.4461], ["Ge", "4j", 0.5, 0, 0.2005]], "relaxed_in": "r²SCAN", "starting_structure": "a calculated one from the Open Quantum Materials Database", "slab": {"atoms": 55, "thickness_A": 10.6, "surface_cell": {"a": 4.2, "b": 23.95, "gamma": 90.0}}}, "ground_state": {"method": "r²SCAN", "program": "dft", "energy_above_hull_meV_per_atom": 0, "magnetic_order": "none"}, "run_times": {"this_property": ["The learned potential PET-OMat, first guess at the structure, which DFT may not use (11 atoms): 7 s on 4 vCPUs (AMD EPYC).", "The learned potential PET-OMat, screening and relaxations of candidate slabs, 3 runs (at most 112 atoms): from 47 s (1 face) to 5.0 min (15 faces) on 16 vCPUs (AMD EPYC), summing to 6.7 min.", "r²SCAN relaxation in a fixed cell, 3 runs (18 k-points, cell with vacuum): from 82 s (55 atoms, 6 steps) to 1.8 min (44 atoms, 7 steps) on 16 vCPUs (AMD EPYC), summing to 4.9 min.", "r²SCAN single point, 6 runs: from 56 s (11 atoms, 1,209 k-points) to 86 s (44 atoms, 39 k-points, cell with vacuum) on 16 vCPUs (AMD EPYC), summing to 7.3 min.", "Together these used 5.0 vCPU-hours.", "These runs were for 3 cuts of its faces together."]}}